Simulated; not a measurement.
{"material": "amorphous SiO₂/largely crystalline HfO₂ with an oxide layer of 50% Po and 50% Th", "family": "dipole layers between amorphous silica and largely crystalline hafnia", "design": {"dopant": "Th", "codopant": "Po", "share": 50}, "added_cations_1e14_per_cm2": {"Po": 3.63, "Th": 3.63}, "method": "Learned potentials made this structure. NEP89 quenched the two films, and PET-MAD relaxed them, and then, with every mass set to 25 u, melted the middle of the stack at 5000 K, held it at 3200 K for 4.5 ps, cooled it to 1400 K in 9 ps and then to 100 K, and relaxed it. r²SCAN at 500 eV (PAW, Γ point, dipole correction) then relaxed it for up to 12 steps, towards 0.12 eV/Å. Atoms tagged 0 stayed where the potentials put them, and those tagged 2 moved as one body. The undoped stacks' and crystalline oxides' values were calculated beforehand in the DFT code, with the same PAW files. A threshold shift is the vacuum step of a blank, which is the same stack with a layer of HfO₂, less this stack's.", "check_against_measurements": "This method missed its check: for six elements, differences between mean shifts were 0.32 V off, where 0.25 was allowed and predicting no change gives 0.44. That supports a large change's direction, and not its size. The other quantities are unchecked. No measured shift was compared for Po. No measured shift was compared for Th.", "limits": "There is no silicon channel, gate metal or fixed charge, and the layer was put at the interface by hand. The potentials have no explicit long-range electrostatics. PET-MAD's energies favour large dipoles more than r²SCAN's do, so it probably exaggerates differences between layers. The slab's free faces can set its gap. The melt's height is fixed by an assumed volume for each oxide, which the added thickness mostly repeats.", "note": "This is one small glass. Its step scatters from glass to glass by 0.6 to 1.2 V, depending on the layer, so only the mean of many is a prediction. A state's shares are as the DFT code divides it among the atoms, and another division would give other shares.", "zero_of_the_shifts": "The blank only adds HfO₂ to HfO₂, which should shift nothing, yet its vacuum step lies 0.26 ± 0.05 V from that of the stack with no layer, for an unknown cause. So the zero of these shifts is unsure by about that much, and those from the blank were mostly more negative than the measured ones.", "threshold_shift_of_all_cells_V": {"mean": -0.834, "standard_error": 0.07, "cells": 127, "mean_from_the_stack_with_no_layer": -0.569}, "r2SCAN": {"vacuum_step_hafnia_less_silica_eV": -1.461, "slab_gap_eV": 3.401, "highest_filled_state_shares": {"Si": 0.0, "O": 0.83, "Hf": 0.01, "Th": 0.01, "Po": 0.15}, "lowest_empty_state_shares": {"Si": 0.01, "O": 0.5, "Hf": 0.02, "Th": 0.03, "Po": 0.43}, "threshold_shift_V": -0.471, "largest_force_left_eV_per_angstrom": 0.199, "dopants": {"Po": {"effective_coordination_number": 3.58, "oxygen_bond_angstrom": 2.07, "share_of_its_oxygens_on_Si": 0.5, "share_of_its_oxygens_on_Hf": 0.21}, "Th": {"effective_coordination_number": 5.17, "oxygen_bond_angstrom": 2.314, "share_of_its_oxygens_on_Si": 0.39, "share_of_its_oxygens_on_Hf": 0.28}}, "Si_O_Si_bridges": 41, "oxygens_on_one_Si": 14, "O_O_bonds": 0}, "structure_from_the_learned_potentials": {"cell_angstrom": [10.5, 10.5, 30.0], "elements": "Si O O O O Si Si O O O Si O Si O O Si Si O Si Si O O O O O O O Si O O Si O O O O O O O Si O Si Si O O Si O Si O O O O Si O O O O Si O O O Si O O Si O O Si O O Si Si Si O Hf Hf O O O O O O O O Hf O Hf O O O O O Hf O Hf O Hf O O O O O Hf Hf O O Hf Hf O O O O O Hf Hf O O O O Hf Hf O O O O Hf Hf O O O O Hf Hf O O Hf Hf O Hf Hf O O O Hf O Th O Th Po Po O O O O O O Po O O Po O O O O O O Th Th O", "tags": "000001011011011100101010101100101100001101100101011011011110000110100100221222121111112221212121122121112212111222111122122112111222222112212211111111111111111111111111", "positions_angstrom": [[2.89, 8.423, 5.965], [7.888, 6.806, 6.313], [8.286, 2.009, 7.292], [9.665, 8.575, 5.817], [4.387, 8.602, 5.39], [0.048, 8.836, 17.066], [6.776, 9.222, 8.847], [4.355, 3.706, 9.788], [0.348, 2.833, 11.32], [8.072, 8.752, 7.983], [7.053, 7.478, 13.633], [10.308, 5.405, 10.755], [1.938, 3.24, 7.032], [6.044, 8.115, 14.763], [6.175, 1.478, 14.941], [8.955, 4.936, 9.97], [1.843, 8.073, 8.506], [3.144, 2.26, 6.552], [7.77, 4.708, 12.797], [1.388, 6.0, 6.507], [6.296, 2.116, 10.625], [4.971, 0.527, 5.8], [8.581, 7.76, 14.032], [1.742, 9.541, 5.608], [9.099, 3.383, 9.542], [8.966, 5.626, 8.502], [7.83, 5.026, 11.154], [6.128, 1.984, 13.364], [0.643, 9.047, 7.965], [0.4, 2.81, 6.728], [9.871, 2.125, 10.166], [2.182, 4.626, 6.269], [2.547, 7.23, 12.592], [1.86, 9.665, 12.19], [7.006, 9.18, 5.555], [5.868, 2.868, 6.244], [1.496, 6.551, 8.038], [10.315, 5.756, 6.209], [2.671, 8.483, 11.516], [6.188, 7.95, 9.693], [8.16, 8.385, 6.388], [7.295, 0.929, 11.068], [7.014, 3.306, 13.08], [10.125, 0.452, 6.337], [8.85, 5.644, 6.878], [2.741, 1.835, 10.648], [0.329, 9.528, 6.427], [2.061, 8.091, 10.075], [4.987, 1.571, 8.304], [8.88, 1.222, 11.05], [4.601, 7.129, 16.954], [9.874, 1.693, 7.309], [1.154, 8.055, 16.152], [7.081, 10.325, 9.932], [2.157, 7.042, 5.53], [4.869, 6.332, 11.361], [5.497, 7.811, 11.137], [2.254, 4.499, 10.902], [6.831, 5.867, 13.478], [5.635, 9.435, 7.72], [4.702, 1.822, 6.711], [6.578, 3.609, 8.606], [3.113, 8.473, 7.582], [0.747, 4.427, 11.624], [10.078, 10.279, 16.505], [1.97, 3.516, 8.617], [2.82, 3.26, 9.962], [10.328, 1.296, 8.794], [8.047, 4.34, 6.414], [5.522, 2.699, 9.366], [7.188, 3.207, 7.136], [5.518, 9.542, 6.106], [3.521, 2.125, 22.783], [0.02, 0.655, 24.176], [1.855, 7.43, 19.383], [7.016, 2.124, 22.787], [5.265, 4.612, 24.552], [5.271, 7.053, 24.603], [5.247, 8.634, 20.944], [5.272, 9.862, 24.549], [3.8, 6.045, 14.685], [9.277, 7.795, 17.024], [8.846, 9.18, 20.844], [3.597, 10.062, 20.447], [8.757, 2.127, 17.107], [10.448, 5.012, 20.485], [0.017, 4.653, 22.595], [0.015, 7.376, 22.79], [0.026, 9.904, 22.591], [10.411, 1.313, 19.392], [1.773, 9.859, 24.547], [5.285, 7.46, 18.902], [3.518, 4.653, 22.597], [3.521, 4.823, 20.483], [0.018, 2.127, 22.789], [6.944, 4.967, 20.437], [0.588, 9.07, 18.632], [3.518, 7.374, 22.793], [8.766, 4.612, 24.551], [8.85, 3.455, 20.977], [7.023, 7.372, 22.784], [1.948, 2.143, 19.192], [8.877, 6.061, 18.005], [5.239, 3.497, 20.977], [1.772, 1.8, 24.599], [3.521, 0.654, 24.174], [5.437, 2.096, 19.338], [8.764, 7.057, 24.61], [3.51, 8.641, 18.998], [1.224, 5.054, 15.752], [6.555, 8.93, 18.724], [3.524, 9.899, 22.592], [7.019, 5.906, 24.18], [8.767, 3.242, 23.078], [5.266, 0.672, 20.738], [3.224, 6.026, 18.781], [3.59, 0.984, 18.856], [1.902, 0.685, 20.707], [7.017, 0.657, 24.178], [8.768, 8.492, 23.075], [1.589, 2.835, 17.323], [1.766, 4.609, 24.551], [8.772, 9.865, 24.543], [5.198, 6.03, 20.469], [8.755, 2.492, 19.135], [1.768, 8.49, 23.075], [9.118, 5.229, 16.208], [1.709, 8.713, 20.955], [0.228, 6.428, 18.868], [5.266, 1.805, 24.605], [5.268, 3.244, 23.078], [5.271, 8.49, 23.076], [1.762, 7.051, 24.605], [7.019, 9.902, 22.594], [0.014, 5.905, 24.181], [6.933, 9.829, 20.439], [1.707, 3.498, 20.716], [1.769, 3.242, 23.075], [3.516, 5.904, 24.183], [1.792, 6.029, 20.864], [8.766, 1.805, 24.605], [7.02, 4.65, 22.596], [0.16, 10.08, 20.442], [6.936, 3.548, 19.02], [10.45, 3.064, 15.592], [4.586, 2.263, 13.021], [3.121, 4.783, 16.824], [4.058, 8.087, 15.24], [3.517, 5.41, 12.688], [6.93, 6.174, 18.576], [4.368, 3.333, 15.855], [5.941, 1.307, 17.483], [9.24, 4.71, 13.477], [9.004, 1.508, 14.575], [9.813, 4.179, 18.672], [4.407, 1.313, 16.121], [4.252, 8.873, 11.329], [7.442, 1.072, 19.641], [8.122, 0.516, 16.028], [6.644, 8.156, 12.222], [8.702, 5.999, 20.428], [3.717, 3.482, 18.913], [3.877, 10.354, 14.495], [1.248, 4.955, 13.071], [1.493, 2.161, 14.366], [10.278, 6.528, 14.769], [2.65, 1.125, 12.83], [6.792, 0.69, 12.578]]}, "structure_after_r2SCAN": {"cell_angstrom": [10.5, 10.5, 30.0], "elements": "Si O O O O Si Si O O O Si O Si O O Si Si O Si Si O O O O O O O Si O O Si O O O O O O O Si O Si Si O O Si O Si O O O O Si O O O O Si O O O Si O O Si O O Si O O Si Si Si O Hf Hf O O O O O O O O Hf O Hf O O O O O Hf O Hf O Hf O O O O O Hf Hf O O Hf Hf O O O O O Hf Hf O O O O Hf Hf O O O O Hf Hf O O O O Hf Hf O O Hf Hf O Hf Hf O O O Hf O Th O Th Po Po O O O O O O Po O O Po O O O O O O Th Th O", "tags": "000001011011011100101010101100101100001101100101011011011110000110100100221222121111112221212121122121112212111222111122122112111222222112212211111111111111111111111111", "positions_angstrom": [[2.89, 8.423, 5.965], [7.888, 6.806, 6.313], [8.286, 2.009, 7.292], [9.665, 8.575, 5.817], [4.387, 8.602, 5.39], [0.317, 9.088, 16.901], [6.776, 9.222, 8.847], [4.356, 3.704, 9.788], [0.369, 2.792, 11.306], [8.072, 8.752, 7.983], [7.273, 7.615, 13.552], [10.387, 5.372, 10.753], [1.938, 3.24, 7.032], [6.325, 8.326, 14.678], [6.398, 1.661, 14.913], [9.009, 4.962, 9.971], [1.843, 8.073, 8.506], [3.144, 2.26, 6.552], [7.878, 4.837, 12.76], [1.388, 6.0, 6.507], [6.291, 2.106, 10.615], [4.971, 0.527, 5.8], [8.821, 7.921, 13.838], [1.742, 9.541, 5.608], [9.092, 3.393, 9.58], [8.966, 5.626, 8.502], [7.877, 5.164, 11.123], [6.248, 2.109, 13.34], [0.643, 9.047, 7.965], [0.4, 2.81, 6.728], [9.874, 2.122, 10.161], [2.182, 4.626, 6.269], [2.474, 7.015, 12.481], [1.933, 9.529, 12.355], [7.006, 9.18, 5.555], [5.868, 2.868, 6.244], [1.496, 6.551, 8.038], [10.315, 5.756, 6.209], [2.667, 8.363, 11.558], [6.147, 7.94, 9.658], [8.16, 8.385, 6.388], [7.307, 0.932, 11.055], [7.102, 3.433, 12.993], [10.125, 0.452, 6.337], [8.85, 5.644, 6.878], [2.79, 1.814, 10.666], [0.329, 9.528, 6.427], [2.075, 8.141, 10.075], [4.987, 1.571, 8.304], [8.889, 1.201, 11.026], [4.758, 7.61, 16.778], [9.874, 1.693, 7.309], [1.398, 8.268, 15.994], [7.063, 10.309, 9.949], [2.157, 7.042, 5.53], [4.984, 6.265, 11.439], [5.557, 7.753, 11.139], [2.279, 4.462, 10.914], [7.007, 6.002, 13.503], [5.635, 9.435, 7.72], [4.702, 1.822, 6.711], [6.578, 3.609, 8.606], [3.113, 8.473, 7.582], [0.787, 4.368, 11.645], [10.378, 10.527, 16.29], [1.97, 3.516, 8.617], [2.823, 3.244, 9.963], [10.328, 1.296, 8.794], [8.047, 4.34, 6.414], [5.522, 2.701, 9.358], [7.188, 3.207, 7.136], [5.518, 9.542, 6.106], [3.791, 2.466, 22.636], [0.29, 0.996, 24.029], [2.12, 7.757, 19.23], [7.286, 2.466, 22.64], [5.536, 4.953, 24.405], [5.542, 7.394, 24.456], [5.526, 8.969, 20.784], [5.542, 10.203, 24.402], [4.044, 6.067, 14.559], [9.501, 8.11, 16.902], [9.116, 9.506, 20.699], [3.857, 10.395, 20.308], [9.057, 2.388, 16.958], [10.718, 5.342, 20.338], [0.288, 4.994, 22.448], [0.285, 7.717, 22.643], [0.296, 10.245, 22.444], [10.67, 1.628, 19.253], [2.043, 10.2, 24.4], [5.55, 7.826, 18.743], [3.788, 4.994, 22.45], [3.791, 5.179, 20.345], [0.288, 2.468, 22.642], [7.203, 5.321, 20.285], [0.852, 9.381, 18.46], [3.789, 7.715, 22.646], [9.036, 4.953, 24.404], [9.14, 3.788, 20.826], [7.293, 7.713, 22.637], [2.195, 2.466, 19.069], [9.137, 6.364, 17.85], [5.518, 3.856, 20.839], [2.043, 2.142, 24.452], [3.791, 0.996, 24.027], [5.71, 2.444, 19.248], [9.035, 7.398, 24.463], [3.763, 8.984, 18.87], [1.477, 5.284, 15.633], [6.823, 9.29, 18.561], [3.795, 10.24, 22.445], [7.289, 6.247, 24.032], [9.037, 3.583, 22.931], [5.528, 1.002, 20.614], [3.508, 6.368, 18.629], [3.849, 1.321, 18.716], [2.162, 1.016, 20.565], [7.288, 0.998, 24.031], [9.038, 8.833, 22.928], [1.881, 3.106, 17.17], [2.036, 4.95, 24.404], [9.043, 10.206, 24.396], [5.462, 6.384, 20.316], [9.025, 2.827, 18.986], [2.038, 8.831, 22.928], [9.392, 5.53, 16.058], [1.963, 9.044, 20.803], [0.504, 6.738, 18.707], [5.536, 2.146, 24.458], [5.538, 3.586, 22.93], [5.542, 8.831, 22.929], [2.033, 7.392, 24.458], [7.289, 10.243, 22.447], [0.284, 6.246, 24.034], [7.209, 10.167, 20.292], [1.964, 3.838, 20.572], [2.039, 3.584, 22.928], [3.786, 6.245, 24.036], [2.064, 6.371, 20.721], [9.037, 2.146, 24.458], [7.29, 4.991, 22.449], [0.423, 10.394, 20.291], [7.212, 3.894, 18.874], [10.774, 3.272, 15.403], [4.677, 2.351, 13.075], [3.366, 5.08, 16.71], [4.313, 8.301, 14.966], [3.637, 5.317, 12.715], [7.174, 6.514, 18.41], [4.655, 3.571, 15.854], [6.192, 1.625, 17.435], [9.368, 4.83, 13.372], [9.276, 1.737, 14.41], [10.096, 4.496, 18.524], [4.674, 1.599, 16.127], [4.264, 8.748, 11.449], [7.716, 1.428, 19.551], [8.45, 0.77, 15.888], [6.761, 8.192, 12.123], [8.966, 6.331, 20.246], [3.971, 3.817, 18.798], [4.113, 10.41, 14.596], [1.318, 4.739, 13.131], [1.828, 2.134, 14.36], [10.54, 6.716, 14.585], [2.833, 1.033, 12.833], [6.846, 0.762, 12.589]]}, "run_times": ["melt and quench of 2 cells with the learned potential PET-MAD, 64 runs (168 atoms): 4,283 to 6,099 s each on 4 vCPUs (AMD EPYC).", "r²SCAN relaxation, 128 runs (168 atoms): 510 to 3,477 s each on 16 vCPUs (AMD EPYC, Intel Xeon).", "HSE06 single point, 4 runs (168 atoms): 760 to 1,526 s each on 16 vCPUs (AMD EPYC, Intel Xeon)."]}